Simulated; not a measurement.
{"formula": "ZnSnP2", "space_group": "I-42d", "property": "Seebeck coefficient against doping and temperature", "of": {"carriers": "holes"}, "method": {"name": "Boltzmann equation at a constant relaxation time, on HSE06's bands with spin–orbit coupling, as our own script fitted them to its levels and r²SCAN's", "program": "The DFT code and BoltzTraP2 26.3.1", "known_error": "In our only tests with gaps over 1 eV in r²SCAN, on three oxides and TiCoSb, whose gaps reach 2.2 eV, it fell short of all 14 measured coefficients, typically by a third."}, "notes": ["BoltzTraP2 interpolated the bands from 282 k-points that symmetry leaves distinct, and misses further points near the edges by about 2 meV.", "Each mass is that of one parabolic band with as many holes and the same conductivity or Seebeck coefficient.", "The values without an axis are for grains of all orientations side by side.", "While one sign of carrier conducts, the coefficient depends on how the relaxation time changes with energy, and not on its length. The second set of values has scattering in proportion to the density of states, which in doped crystals missed measurements by more, nearly always falling short, and sometimes had the wrong sign.", "Doping only moves the Fermi level in the static crystal's bands, which is crude at 10²¹ per cm³. Phonon drag and polarons are left out, and whether the crystal can be so doped or so heated isn't calculated.", "The remaining notes are on the crystal's structure and ground state.", "The gap in r²SCAN is typically 20 to 30% too narrow, by our tests."], "caution": "Some of these results are doubtful; see the notes after them.", "structure": {"cell": {"a": 5.651, "c": 11.324}, "sites": [["Zn", "4a", 0, 0, 0], ["Sn", "4b", 0, 0, 0.5], ["P", "8d", 0.2283, 0.25, 0.125]], "relaxed_in": "r²SCAN", "starting_structure": "a calculated one from the Materials Project"}, "values": {"net_doping_per_cm3": [1e+18, 1e+19, 1e+20, 1e+21], "seebeck_coefficient_microvolt_per_K": {"300 K": [494, 301, 139, 41], "600 K": [610, 413, 227, 79], "900 K": [671, 473, 280, 112]}, "seebeck_coefficient_with_scattering_by_density_of_states_microvolt_per_K": {"300 K": [412, 223, 80, 25], "600 K": [529, 334, 160, 49], "900 K": [598, 401, 215, 71]}, "seebeck_coefficient_by_axis_microvolt_per_K": {"a": {"300 K": [494, 300, 138, 41], "600 K": [609, 412, 227, 80], "900 K": [671, 473, 280, 112]}, "c": {"300 K": [495, 302, 141, 40], "600 K": [610, 414, 227, 78], "900 K": [671, 473, 280, 111]}}, "conductivity_over_relaxation_time_1e18_per_ohm_m_s": {"300 K": [0.062, 0.61, 6.0, 60], "600 K": [0.06, 0.6, 6.0, 59], "900 K": [0.06, 0.6, 5.9, 58]}, "conductivity_over_relaxation_time_by_axis_1e18_per_ohm_m_s": {"a": {"300 K": [0.063, 0.62, 6.1, 61], "600 K": [0.061, 0.61, 6.1, 60], "900 K": [0.06, 0.6, 6.0, 59]}, "c": {"300 K": [0.059, 0.59, 5.9, 59], "600 K": [0.059, 0.59, 5.9, 58], "900 K": [0.058, 0.58, 5.8, 56]}}, "undoped_seebeck_coefficient_microvolt_per_K": {"900 K": -351}, "undoped_seebeck_coefficient_with_scattering_by_density_of_states_microvolt_per_K": {"900 K": -874}, "undoped_seebeck_coefficient_by_axis_microvolt_per_K": {"a": {"900 K": -364}, "c": {"900 K": -324}}, "undoped_conductivity_over_relaxation_time_1e18_per_ohm_m_s": {"900 K": 0.0002}, "undoped_conductivity_over_relaxation_time_by_axis_1e18_per_ohm_m_s": {"a": {"900 K": 0.00021}, "c": {"900 K": 0.00019}}, "undoped_carriers_of_each_sign_per_cm3": {"900 K": 1200000000000000.0}, "fermi_level_below_the_valence_band_top_eV": {"300 K": [-0.07, -0.01, 0.08, 0.3], "600 K": [-0.22, -0.1, 0.04, 0.29], "900 K": [-0.38, -0.2, -0.01, 0.27]}, "conductivity_mass_in_electron_masses": {"300 K": [0.46, 0.46, 0.47, 0.47], "600 K": [0.47, 0.47, 0.47, 0.48], "900 K": [0.47, 0.47, 0.47, 0.49]}, "seebeck_mass_in_electron_masses": {"300 K": [1.0, 1.0, 1.2, 1.4], "600 K": [1.2, 1.2, 1.3, 1.4], "900 K": [1.3, 1.3, 1.3, 1.4]}, "highest_power_factor_over_relaxation_time_1e10_W_per_m_K2_s": {"300 K": 14, "600 K": 42, "900 K": 74}, "doping_at_that_power_factor_per_cm3": {"300 K": 4e+20, "600 K": 5e+20, "900 K": 7e+20}, "seebeck_coefficient_at_that_power_factor_microvolt_per_K": {"300 K": 81, "600 K": 123, "900 K": 136}, "with_a_coefficient_of_at_least_100_microvolt_per_K": {"highest_power_factor_over_relaxation_time_1e10_W_per_m_K2_s": {"300 K": 13}, "doping_at_that_power_factor_per_cm3": {"300 K": 2e+20}, "seebeck_coefficient_at_that_power_factor_microvolt_per_K": {"300 K": 100}}, "gap_of_these_bands_eV": 1.66}, "ground_state": {"method": "r²SCAN", "program": "dft", "energy_above_hull_meV_per_atom": 0, "magnetic_order": "none"}, "notes_on_the_results": {"notes": ["The bands are r²SCAN's, corrected by a fit to HSE06's own levels at 49 k-points. Near the edges the fit misses a point that is left out of it by about 5 meV, on average.", "The bands have a gap of 1.66 eV, against a gap of 1.23 eV in r²SCAN with spin–orbit coupling.", "Within 0.3 eV of their top, the valence bands have maxima at Γ (one valley, shared by 2 bands) and at Γ (one valley, 0.10 eV lower).", "The undoped values hang on the gap, and the coefficient above all on the assumption that electrons and holes have the same relaxation time. At 900 K they hold only for a perfect crystal, since a real one's defects can outnumber so few carriers. At 900 K the coefficient can be tens of μV/K off, since the sums count no state over 18 kT from the Fermi level. At 300 and 600 K the gap is too wide for the sums to give them.", "The highest power factor is sought among the dopings of 10¹⁷ to 10²¹ per cm³ that give the coefficient the carriers' own sign, and leave the Fermi level within 0.5 eV of the gap. At 300 K its coefficient is under 100 μV/K in size, so the carriers' own conduction of heat would leave a poor thermoelectric."]}, "run_times": {"this_property": ["r²SCAN+SOC single point with band energies, 4 runs (8 atoms, 75 k-points): from 16 s (bands at 27 k-points) to 72 s (bands at 121 k-points) on 16 vCPUs, summing to 3.0 min.", "r²SCAN+SOC single point with band energies, 3 runs (8 atoms, 75 k-points): from 31 s (bands at 8 k-points) to 68 s (bands at 12 k-points) on 4 vCPUs (Intel Xeon), summing to 2.5 min.", "Gaussian-process model of a hybrid's correction to the bands, 3 runs: 2 to 3 s each on 4 vCPUs (AMD EPYC), summing to 8 s.", "HSE06+SOC single point with band energies, 2 runs (8 atoms, 32 k-points, light settings): 5.2 min (bands at 18 k-points) and 9.3 min (bands at 23 k-points) on 16 vCPUs (AMD EPYC).", "BoltzTraP2, band interpolation and Boltzmann transport (8 atoms, 16 bands, 282 irreducible k-points): 15 s on 4 vCPUs (AMD EPYC).", "BoltzTraP2, band interpolation and search for valleys (8 atoms, 16 bands, 282 irreducible k-points): 16 s on 4 vCPUs (AMD EPYC).", "Together these used 4.9 vCPU-hours."]}}